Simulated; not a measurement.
{"formula": "K3Ta2AsS11", "space_group": "Cc", "property": "relaxed structure and ground state", "method": {"name": "LDA", "program": "dft", "in_general": "The crystal is relaxed with density functional theory in a plane-wave PAW code, using LDA, the local density approximation, with spin. DFT starts from a learned potential's guess (PET-MAD or PET-OMat) where that lies near the starting structure, and from the starting structure too where the guess goes far. A few collinear magnetic orders are tried wherever a moment survives, and the relaxation keeps the starting symmetry unless such an order lowers it. All this is at 0 K, for perfectly ordered crystals, without zero-point energy, spin–orbit coupling, a Hubbard U or long-range dispersion forces.", "caveats": ["Its PAW files were made for PBE, and in tests two programs' LDA formation energies typically differed by 0.01 eV per atom, and by 0.02 in oxides."]}, "structure": {"cell": {"a": 14.038, "b": 12.071, "c": 9.178, "beta": 100.24}, "sites": [["K", "4a", 0, 0.0679, 0], ["K", "4a", 0.1169, 0.4175, 0.7571], ["K", "4a", 0.2435, 0.0759, 0.6655], ["Ta", "4a", 0.2005, 0.2298, 0.2774], ["Ta", "4a", 0.3844, 0.2951, 0.0878], ["As", "4a", 0.4632, 0.1548, 0.8155], ["S", "4a", 0.0378, 0.1671, 0.6791], ["S", "4a", 0.0921, 0.3106, 0.0683], ["S", "4a", 0.1177, 0.349, 0.4321], ["S", "4a", 0.1287, 0.0758, 0.3338], ["S", "4a", 0.2011, 0.208, 0.0125], ["S", "4a", 0.2974, 0.4683, 0.0346], ["S", "4a", 0.3066, 0.4114, 0.2495], ["S", "4a", 0.3376, 0.2474, 0.4827], ["S", "4a", 0.3689, 0.1603, 0.3006], ["S", "4a", 0.3967, 0.3228, 0.8265], ["S", "4a", 0.3927, 0.0969, 0.01]], "relaxed_in": "LDA", "starting_structure": "a measured one from the Crystallography Open Database", "before_relaxation": {"space_group": "Cc", "cell": {"a": 14.257, "b": 12.415, "c": 9.451, "beta": 100.12}, "sites": [["K", "4a", 0, 0.0671, 0], ["K", "4a", 0.1236, 0.4172, 0.7559], ["K", "4a", 0.2477, 0.0752, 0.6657], ["Ta", "4a", 0.2015, 0.2287, 0.2781], ["Ta", "4a", 0.3895, 0.2894, 0.094], ["As", "4a", 0.4659, 0.1484, 0.8279], ["S", "4a", 0.0386, 0.1686, 0.6828], ["S", "4a", 0.0967, 0.3052, 0.0686], ["S", "4a", 0.1202, 0.3489, 0.4289], ["S", "4a", 0.1321, 0.0787, 0.3321], ["S", "4a", 0.2045, 0.2043, 0.0201], ["S", "4a", 0.3028, 0.4581, 0.035], ["S", "4a", 0.3089, 0.4073, 0.2439], ["S", "4a", 0.336, 0.2475, 0.4804], ["S", "4a", 0.3691, 0.1612, 0.3073], ["S", "4a", 0.3999, 0.3108, 0.8359], ["S", "4a", 0.4057, 0.0947, 0.0237]]}}, "values": {"volume_Å3_per_atom": 22.51, "density_g_per_cm3": 3.94, "formation_energy_eV_per_atom": -0.891, "band_gap_eV": 1.67, "least_direct_gap_eV": 1.75, "magnetic_order": "none"}, "measured": ["Measured at 100 K: a = 14.257 Å, b = 12.415 Å, c = 9.451 Å and β = 100.12° (Bera et al., Journal of the American Chemical Society, 2008; COD 4101693). The relaxed volume is 7.1% smaller. In the measured cell, the relaxed fractional coordinates put every atom within 0.17 Å of its measured place."], "notes_on_the_results": {"notes": ["Relaxed K₃Ta₂AsS₁₁: space group Cc, 34 atoms in the primitive cell, 22.51 Å³ per atom, 3.94 g/cm³", "Neighbours: K1 has 11 S at 3.10 to 3.79 Å [1 more S at 4.04 Å]. K2 has 11 S at 3.10 to 3.79 Å and 1 As at 3.68 Å [1 more S at 4.03 Å]. K3 has 10 S at 3.04 to 3.82 Å and 1 As at 3.29 Å [2 more S at 4.15 to 4.18 Å]. Ta1 has 7 S at 2.22 to 2.69 Å [distorted TaS₇ pentagonal bipyramid]. Ta2 has 7 S at 2.22 to 2.75 Å [distorted TaS₇ pentagonal bipyramid]. As has 3 S (2 at 2.24 and 1 at 2.30 Å) and 2 K at 3.29 and 3.68 Å. S1 and S4 have 1 Ta at 2.22 Å and 4 K at 3.04 to 3.31 Å. S2 has 1 S at 2.10 Å, 1 Ta at 2.43 Å (S–S–Ta 65°) and 3 K (1 at 3.21, 1 at 3.22 and 1 at 3.70 Å). S3 has 1 As at 2.24 Å, 1 Ta at 2.45 Å (As–S–Ta 103°) and 2 K at 3.10 and 3.24 Å. S5 has 1 S at 2.10 Å, 2 Ta at 2.45 and 2.75 Å and 4 K at 3.28 to 3.71 Å. S6 and S8 have 1 S at 2.07 to 2.09 Å, 1 Ta at 2.43 to 2.45 Å (S–S–Ta 65 to 66°) and 2 K at 3.10 to 3.31 Å. S7 and S9 have 1 S at 2.07 to 2.09 Å, 2 Ta at 2.44 to 2.69 Å and 2 K at 3.24 to 3.70 Å. S10 and S11 have 1 As at 2.24 to 2.30 Å, 1 Ta at 2.46 to 2.51 Å (As–S–Ta 89 to 91°) and 3 K at 3.44 to 3.82 Å. The shortest Ta–Ta distance is 3.45 Å, K–Ta 3.82 Å and K–K 3.89 Å.", "Formation energy: −0.891 eV per atom, from bcc K (space group Im-3m), bcc Ta (space group Im-3m), grey As (space group R-3m) and orthorhombic S₈ (space group Fddd).", "Magnetism: no moments survive from a start with parallel spins.", "Band gap (LDA): 1.67 eV, indirect, from a point near k = (0, 0.6, 0) to a point near k = (0.85, 0, −0.58). The least direct gap is 1.75 eV, at a point near k = (0.73, 0.13, −0.57). Here k is in the reciprocal axes of the conventional cell."]}, "run_times": {"this_calculation": ["The learned potential PET-MAD, first guess at the structure, which DFT may not use (34 atoms): 16 s on 4 vCPUs (AMD EPYC).", "LDA single point (34 atoms, 12 k-points, spin-polarised): 28 s on 4 vCPUs (AMD EPYC).", "LDA single point (34 atoms, 50 k-points): 32 s on 16 vCPUs (Intel Xeon).", "LDA relaxation (34 atoms, 12 k-points, 9 steps): 16 s on 16 vCPUs (AMD EPYC).", "LDA single point with band energies, 3 runs (34 atoms, 18 k-points): from 47 s (bands at 58 k-points) to 97 s (bands at 69 k-points) on 16 vCPUs (Intel Xeon), summing to 3.3 min.", "Together these used 68 vCPU-minutes."]}}